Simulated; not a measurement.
{"formula": "InSb4F13", "space_group": "I-4", "property": "electric field gradients and quadrupole couplings", "method": {"name": "r²SCAN", "program": "dft", "known_error": "In our tests on 74 crystals, 83 quadrupole couplings of various elements lay typically 10% from the measured ones, and within 25% four times in five, though small ones can be far off."}, "notes": ["The gradients are for atoms at rest. Vzz is the tensor's principal value of largest size. A coupling is the size of eQVzz/h, for the isotope's tabulated quadrupole moment Q (Stone, IAEA, INDC(NDS)-0833, 2021). A site's number counts its element's sites in the structure's order.", "Spin–orbit coupling is left out, which can move the gradients at and beside In and Sb. In our tests it moved some heavy elements' by next to nothing, and Bi's in Bi₂Se₃ by over half.", "The remaining notes are on the crystal's structure and ground state.", "The gap of a halide in r²SCAN is typically 25 to 35% too narrow, by our tests."], "structure": {"cell": {"a": 9.563, "c": 6.526}, "sites": [["In", "2a", 0, 0, 0], ["Sb", "8g", 0.0228, 0.2999, 0.4968], ["F", "2c", 0, 0.5, 0.25], ["F", "8g", 0.0715, 0.8494, 0.6578], ["F", "8g", 0.082, 0.3686, 0.9022], ["F", "8g", 0.0996, 0.7658, 0.2787]], "relaxed_in": "r²SCAN", "starting_structure": "a guess, made by putting other elements into another crystal's structure, and relaxing or resizing it with learned potentials"}, "values": {"sites": {"In": {"Vzz_1e21_V_per_m2": -3.66, "asymmetry": 0.0, "isotope": "115In", "quadrupole_coupling_size_MHz": 68.3, "highest_NQR_line_MHz": 11.4}, "Sb": {"Vzz_1e21_V_per_m2": -37.0, "asymmetry": 0.12, "Vzz_axis": "at right angles to c", "isotope": "121Sb", "quadrupole_coupling_size_MHz": 486, "highest_NQR_line_MHz": 145}, "F1": {"Vzz_1e21_V_per_m2": 1.74, "asymmetry": 0.0}, "F2": {"Vzz_1e21_V_per_m2": 10.8, "asymmetry": 0.27}, "F3": {"Vzz_1e21_V_per_m2": 11.4, "asymmetry": 0.06}, "F4": {"Vzz_1e21_V_per_m2": 11.7, "asymmetry": 0.09}}}, "ground_state": {"method": "r²SCAN", "program": "dft", "energy_above_hull_meV_per_atom": 44, "magnetic_order": "none"}, "notes_on_the_results": {"notes": ["Among the atoms of Sb, Vzz lies along 4 different directions.", "By Löwdin's projections, Sb's p orbital along the axis of Vzz holds 0.65 electrons, and the two across it 0.41 each on average. These counts move charge from anions to cations, so they compare only between sites with like neighbours, and to about 0.03 electron. In our tests such counts followed large changes of a gradient, but not always those of about 10%."]}, "run_times": {"this_property": ["r²SCAN single point with electric field gradients (18 atoms, 160 k-points): 30 s on 4 vCPUs (AMD EPYC).", "r²SCAN single point (18 atoms, 160 k-points): 40 s on 4 vCPUs (AMD EPYC).", "Together these used 4.7 vCPU-minutes."]}}